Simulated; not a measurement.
{"formula": "TiBe", "space_group": "Pm-3m", "property": "orbital make-up of the electronic states", "method": {"name": "r²SCAN, with Löwdin's projections of the states", "program": "our DFT code", "known_error": "In our tests on 61 crystals, our DFT code and VASP agreed within 0.05 eV on a centre and 1 point on a share nine times in ten, but another choice of orbitals often changes a share by 10 to 60% of itself, and typically moves a centre by 0.1 eV, or by 0.3 for an early metal's d and 0.7 for a metal's p."}, "notes": ["Our DFT code projects the states on free atoms' orbitals, made orthogonal by Löwdin's method, and our own script averages over energy, so counts and shares are approximate.", "A shell's centre is the mean energy of the middle 80% of its filled states, over all its element's atoms, and its marks are the means around their 10% and 90% points. Its count includes its share of the bonds, so a formally empty shell has one too.", "Energies are from the Fermi level, and states are counted down to −17 eV. A shell may have gaps between its marks, so its centre is a mean and needn't be a level. Weight in a distant band can pull a mark far out, and the centre too.", "Densities of states are of both spins, and are converged to about 5%, except beside narrow peaks and in dips. Those at the Fermi level are averaged over about 0.1 eV, so beside a steep edge they take in its tail.", "The rest of the states lies in shells that aren't named, such as most elements' outer s, or in no orbital, as between the atoms. Most metals' empty p shells aren't projected on, so their neighbours' counts and shares take in part of that weight."], "values": {"filled_shells": {"Ti 3d": {"electrons_per_atom": 2.8, "centre_eV": -1.59, "lower_mark_eV": -3.8, "upper_mark_eV": -0.4}}, "states_at_the_fermi_level_per_eV_per_atom": 0.24, "mean_states_per_eV_per_atom_in_ranges_from_the_fermi_level": {"−1.5 to 0 eV": 0.72, "−0.3 to 0 eV": 0.46, "0 to 0.3 eV": 0.19, "0 to 1.5 eV": 0.73}, "shares_at_the_fermi_level_percent": {"Ti 3d": 84, "the rest": 16}, "states_at_the_fermi_level_per_eV_per_atom_of_its_element": {"Ti 3d": 0.4}}, "structure": {"cell": {"a": 2.928}, "sites": [["Ti", "1a", 0, 0, 0], ["Be", "1b", 0.5, 0.5, 0.5]], "relaxed_in": "r²SCAN", "starting_structure": "a calculated one from the Materials Project"}, "ground_state": {"method": "r²SCAN", "program": "our DFT code", "energy_above_hull_meV_per_atom": 27, "magnetic_order": "none"}, "notes_on_the_results": {"notes": ["Within 1.5 eV of the Fermi level the density of states, per eV and atom and averaged over about 0.1 eV, is highest (1.26) at the upper end of that range. Within 1.5 eV of the Fermi level it is lowest (0.15) at +0.10 eV."]}, "run_times": {"this_property": ["Our DFT code, r²SCAN single point with density of states (2 atoms, 12×12×12 k-mesh, 22×22×22 k-mesh for the density of states): 4 s on 4 vCPUs (AMD EPYC)."]}}